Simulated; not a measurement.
{"formula": "WSe2", "space_group": "P6_3/mmc", "property": "relaxed structure and ground state", "method": {"name": "B3LYP", "program": "dft", "in_general": "The crystal is relaxed with density functional theory in a plane-wave PAW code, using B3LYP, a hybrid functional that was fitted to molecules, with a fifth of exact exchange, with spin. DFT starts from a learned potential's guess (PET-MAD or PET-OMat) where that lies near the starting structure, and from the starting structure too where the guess goes far. A few collinear magnetic orders are tried wherever a moment survives, and the relaxation keeps the starting symmetry unless such an order lowers it. All this is at 0 K, for perfectly ordered crystals, without zero-point energy, spin–orbit coupling, a Hubbard U or long-range dispersion forces. Here r²SCAN relaxes each crystal first and searches its magnetic orders. B3LYP then relaxes it again on a coarser k-mesh, and its energy is corrected to the usual mesh by the change that r²SCAN shows between the two. In HSE06, where we tested it, that leaves an error of about 2 meV per atom in an insulator, and up to 20 in a metal. Where both functionals give a crystal no moments and a gap of over 0.15 eV, and r²SCAN shows that the coarser mesh displaces its structure, that is corrected in the same way."}, "caution": "Some of these results are doubtful; see the notes after them.", "structure": {"cell": {"a": 3.361, "c": 22.481}, "sites": [["W", "2c", "1/3", "2/3", 0.25], ["Se", "4f", "1/3", "2/3", 0.6761]], "relaxed_in": "B3LYP", "starting_structure": "a measured one from the Crystallography Open Database", "before_relaxation": {"space_group": "P6_3/mmc", "cell": {"a": 3.282, "c": 12.96}, "sites": [["W", "2c", "1/3", "2/3", 0.25], ["Se", "4f", "1/3", "2/3", 0.6211]]}}, "values": {"volume_Å3_per_atom": 36.66, "density_g_per_cm3": 5.16, "formation_energy_eV_per_atom": -0.572, "band_gap_eV": 2.19, "least_direct_gap_eV": 2.19, "magnetic_order": "none"}, "measured": ["The calculation began from the structure of COD 9012193 (Schutte et al., Journal of Solid State Chemistry, 1987, doi:10.1016/0022-4596(87)90057-0)."], "notes_on_the_results": {"notes": ["Relaxed WSe₂: space group P6_3/mmc, 6 atoms in the primitive cell, 36.66 Å³ per atom, 5.16 g/cm³", "Neighbours: W has 6 Se at 2.55 Å and 6 W at 3.36 Å [WSe₆ trigonal prism]. Se has 3 W at 2.55 Å.", "The strongest bonds, judged by their lengths, form layers.", "Formation energy: −0.572 eV per atom, from bcc W (space group Im-3m) and trigonal Se (space group P3_121).", "Magnetism: no moments.", "r²SCAN had relaxed the crystal to 21.76 Å³ per atom.", "Band gap (B3LYP): 2.19 eV, direct, at K. The conduction bands are as low at H, to within 0.01 eV. On this structure r²SCAN's gap is 1.51 eV, and direct."], "on_the_method": {"caveats": ["Its layers, chains or molecules are all but unbound in this functional, so its volume probably depends on where the relaxation stopped."]}}, "run_times": {"this_calculation": ["r²SCAN single point, 3 runs (6 atoms): from 9 s (36 k-points) to 15 s (288 k-points) on 4 vCPUs (Intel Xeon), summing to 35 s.", "r²SCAN relaxation, 2 runs (6 atoms): 10 s (363 k-points, 4 steps) and 13 s (98 k-points, 7 steps) on 4 vCPUs (Intel Xeon).", "B3LYP relaxation, 2 runs (6 atoms): 18 s (36 k-points, 2 steps) and 5.8 min (72 k-points, 23 steps) on 16 vCPUs (Intel Xeon).", "r²SCAN single point with band energies, 2 runs (6 atoms, 49 k-points): 5 s (bands at 7 k-points) and 9 s (bands at 39 k-points) on 4 vCPUs (Intel Xeon).", "B3LYP single point with band energies (6 atoms, 49 k-points, bands at 3 k-points): 16 s on 16 vCPUs (AMD EPYC).", "Together these used 1.8 vCPU-hours."]}}